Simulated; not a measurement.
{"formula": "LaAg3F12", "space_group": "R-3c", "property": "relaxed structure and formation energy", "method": {"name": "r²SCAN", "program": "dft", "known_error": "On oxides and halides in our tests, it missed measured formation enthalpies by 0.07 eV per atom and volumes by 1% on average. Its competing phases and elements may have used any of our builds. Put on one zero, their energies agreed within 0.13 meV per atom in nine of ten, but about one magnetic run in fifty ended in another state."}, "notes": ["The hull is built from a list of measured and predicted phases of these elements, in the same method. Most of those were relaxed by a learned potential and then loosely by DFT, which in a few left the potential's cell as it was.", "In our tests the cohesive energies of 22 transition metals missed by 0.4 eV per atom on average, and a compound carries its elements' errors in proportion.", "A label such as F1 counts that element's sites, in the structure's order.", "The formation energy is relative to fcc Ag, double hcp La and F₂ molecules.", "Our list of phases has no other structure of this formula, so none was compared.", "In our tests on oxides and fluorides of Cu or Ag that is beyond divalent, the gap in r²SCAN was typically 45 to 65% narrower than HSE06's, which may itself be too wide."], "values": {"formation_energy_eV_per_atom": -1.959, "energy_above_hull_meV_per_atom": 39, "cohesive_energy_eV_per_atom": 3.4, "band_gap_eV": 2.01, "gap_is_direct": false, "least_direct_gap_eV": 2.02, "density_g_per_cm3": 5.31, "volume_Å3_per_atom": 13.49, "magnetic_order": "none", "dimensions_of_bonding": 3, "is_polar": false, "nearest_neighbours_Å": {"Ag–F": 1.92, "La–F": 2.51}, "neighbours": {"Ag": "4 F (2 at 1.92 and 2 at 1.94 Å) [AgF₄ square, angles 83 to 93°]", "La": "12 F (6 at 2.51 and 6 at 2.75 Å)", "F1": "1 Ag at 1.94 Å and 1 La at 2.51 Å", "F2": "1 Ag at 1.92 Å and 1 La at 2.75 Å"}, "shortest_distances_of_other_pairs_Å": {"Ag–La": 3.61}, "lowest_mixture_of_other_formulas": [{"formula": "AgF3", "space_group": "R-3c", "share_of_atoms": 0.75, "formation_energy_eV_per_atom": -1.162, "structure_is_from": "our own calculations"}, {"formula": "LaF3", "space_group": "P-3c1", "share_of_atoms": 0.25, "formation_energy_eV_per_atom": -4.508, "structure_is_from": "the Materials Project"}], "energy_above_that_mixture_meV_per_atom": 39}, "structure": {"cell": {"a": 10.047, "c": 14.808}, "sites": [["Ag", "18e", 0.3595, 0, 0.25], ["La", "6a", 0, 0, 0.25], ["F", "36f", 0.0446, 0.5191, 0.4211], ["F", "36f", 0.08, 0.1758, 0.5954]], "relaxed_in": "r²SCAN", "before_relaxation": {"source": "a calculated one from the Alexandria database", "space_group": "R3c", "cell": {"a": 10.475, "c": 16.188}, "sites": [["Ag", "18b", 0.0049, 0.3502, 0], ["La", "6a", 0, 0, 0.4646], ["F", "18b", 0.0616, 0.1704, 0.3473], ["F", "18b", 0.063, 0.526, 0.1702], ["F", "18b", 0.1927, 0.3869, 0.1546], ["F", "18b", 0.1954, 0.0817, 0.6598]]}}, "notes_on_the_results": {"notes": ["DFT reaches this structure both by itself and after a learned potential has taken the relaxation's first steps. No distortion of lower symmetry was looked for, except any that an order of spins or orbitals brings, so the crystal may be unstable against one.", "The crystal's relaxation began in space group R3c with 32 atoms in the primitive cell, and ended within 0.03 Å of the higher symmetry of space group R-3c.", "Through its 4 F, Ag shares an edge with 1 La, and corners with 2 La. Through its 12 F, La shares edges with 3 Ag, and corners with 6 Ag.", "No moments survive from a start with parallel spins.", "The band gap is indirect, from Γ to the zone-boundary point k = (0, 0.5, 1). The least direct gap lies at a point near k = (0, 0.35, 0.3). Here k is in the reciprocal axes of the conventional cell."]}, "run_times": {"relaxation_and_ground_state": ["The learned potential PET-MAD, first guess at the structure, which DFT may not use (32 atoms): 16 s on 4 vCPUs (AMD EPYC).", "r²SCAN single point, 2 runs (32 atoms, 3×3×3 k-mesh, spin-polarised): 44 to 47 s each on 4 vCPUs (AMD EPYC).", "r²SCAN relaxation, 4 runs (32 atoms): from 10 s (3×3×3 k-mesh, 2 steps) to 18 s (3×3×3 k-mesh, 8 steps) on 16 vCPUs (AMD EPYC), summing to 60 s.", "r²SCAN single point with band energies, 3 runs (32 atoms, 3×3×3 k-mesh): from 13 s (bands at 20 k-points) to 22 s (bands at 15 k-points) on 16 vCPUs, summing to 50 s.", "Together these used 36 vCPU-minutes."]}}